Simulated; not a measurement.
{"material": "amorphous SiO₂/largely crystalline HfO₂ with an oxide layer of 50% Sr and 50% Ta", "family": "dipole layers between amorphous silica and largely crystalline hafnia", "design": {"dopant": "Ta", "codopant": "Sr", "share": 50}, "added_cations_1e14_per_cm2": {"Sr": 3.63, "Ta": 3.63}, "method": "Learned potentials made this structure. NEP89 quenched the two films, and PET-MAD relaxed them, and then, with every mass set to 25 u, melted the middle of the stack at 5000 K, held it at 3200 K for 4.5 ps, cooled it to 1400 K in 9 ps and then to 100 K, and relaxed it. r²SCAN at 500 eV (PAW, Γ point, dipole correction) then relaxed it for up to 12 steps, towards 0.12 eV/Å. Atoms tagged 0 stayed where the potentials put them, and those tagged 2 moved as one body. The undoped stacks' and crystalline oxides' values were calculated beforehand in the DFT code, with the same PAW files. A threshold shift is the vacuum step of a blank, which is the same stack with a layer of HfO₂, less this stack's.", "check_against_measurements": "This method missed its check: for six elements, differences between mean shifts were 0.32 V off, where 0.25 was allowed and predicting no change gives 0.44. That supports a large change's direction, and not its size. The other quantities are unchecked. Measured with Sr alone, in other stacks: the most negative of five caps of unknown dose (Kirsch et al., Applied Physics Letters, 2008), whose shifts were 0.25 to 0.6 V in size (Sivasubramani et al., VLSI Symposium 2007).", "limits": "There is no silicon channel, gate metal or fixed charge, and the layer was put at the interface by hand. The potentials have no explicit long-range electrostatics. PET-MAD's energies favour large dipoles more than r²SCAN's do, so it probably exaggerates differences between layers. The slab's free faces can set its gap. The melt's height is fixed by an assumed volume for each oxide, which the added thickness mostly repeats.", "note": "This is one small glass. Its step scatters from glass to glass by 0.6 to 1.2 V, depending on the layer, so only the mean of many is a prediction. A state's shares are as the DFT code divides it among the atoms, and another division would give other shares.", "zero_of_the_shifts": "The blank only adds HfO₂ to HfO₂, which should shift nothing, yet its vacuum step lies 0.26 ± 0.05 V from that of the stack with no layer, for an unknown cause. So the zero of these shifts is unsure by about that much, and those from the blank were mostly more negative than the measured ones.", "threshold_shift_of_all_cells_V": {"mean": -0.627, "standard_error": 0.074, "cells": 128, "mean_from_the_stack_with_no_layer": -0.362}, "r2SCAN": {"vacuum_step_hafnia_less_silica_eV": -0.58, "slab_gap_eV": 3.709, "highest_filled_state_shares": {"Si": 0.0, "O": 0.96, "Hf": 0.04, "Ta": 0.0, "Sr": 0.0}, "lowest_empty_state_shares": {"Si": 0.0, "O": 0.39, "Hf": 0.12, "Ta": 0.48, "Sr": 0.01}, "threshold_shift_V": -1.512, "largest_force_left_eV_per_angstrom": 0.841, "dopants": {"Sr": {"effective_coordination_number": 5.15, "oxygen_bond_angstrom": 2.512, "share_of_its_oxygens_on_Si": 0.73, "share_of_its_oxygens_on_Hf": 0.27}, "Ta": {"effective_coordination_number": 5.09, "oxygen_bond_angstrom": 1.936, "share_of_its_oxygens_on_Si": 0.33, "share_of_its_oxygens_on_Hf": 0.5}}, "Si_O_Si_bridges": 42, "oxygens_on_one_Si": 12, "O_O_bonds": 0}, "structure_from_the_learned_potentials": {"cell_angstrom": [10.5, 10.5, 30.0], "elements": "Si O Si Si Si O O O O Si O O Si O O O O O Si O O Si O O Si Si O Si O Si O O O O Si O O Si O Si O O O Si Si O Si Si Si O Si O O O Si O O O O O O O O Si O O O O O Si O O O Hf Hf Hf Hf Hf Hf O Hf O Hf O O O O O Hf Hf O O O O Hf O O O Hf O O O O O Hf O O O O Hf Hf Hf Hf O O O O O O O O Hf O Hf O O O Hf O O O O Hf O O O O Hf O Hf O O Hf O O Ta O O O O Sr O O O Sr O O Ta O O O Ta O Ta Sr Sr", "tags": "1111011000111011111000110010011000100100011110010011110001100100001101111212212111112121222112222111121212112122121122111121122111221122222212221111111111111111111111", "positions_angstrom": [[10.463, 8.134, 11.705], [2.405, 3.43, 14.095], [5.507, 8.7, 11.484], [2.104, 7.081, 9.791], [8.864, 7.868, 6.651], [0.729, 3.906, 12.272], [1.349, 5.647, 10.187], [5.533, 2.681, 6.988], [7.373, 4.471, 6.348], [2.384, 2.802, 9.204], [4.517, 7.466, 12.053], [9.46, 4.336, 10.534], [5.911, 4.509, 11.809], [10.433, 10.126, 8.879], [4.499, 9.749, 10.648], [8.705, 1.388, 10.031], [9.329, 7.764, 10.562], [3.336, 1.689, 10.023], [7.94, 7.511, 9.738], [9.747, 3.645, 5.7], [7.304, 3.575, 8.793], [9.928, 2.061, 6.08], [6.526, 5.419, 12.95], [3.19, 9.176, 13.41], [4.35, 5.27, 9.108], [6.373, 3.944, 7.499], [1.503, 8.011, 11.028], [0.784, 9.171, 7.867], [3.167, 4.187, 8.989], [0.937, 6.477, 14.017], [10.315, 2.424, 14.175], [6.188, 0.344, 5.97], [8.029, 0.079, 7.815], [1.421, 7.861, 8.553], [0.548, 4.374, 10.748], [2.064, 2.247, 7.741], [4.922, 0.519, 8.322], [7.439, 1.852, 11.084], [10.311, 8.581, 6.73], [8.949, 4.845, 6.481], [3.718, 6.763, 9.188], [4.006, 7.327, 14.939], [10.126, 9.534, 12.362], [8.446, 4.635, 9.313], [4.67, 0.684, 9.912], [1.906, 10.106, 7.184], [2.13, 1.106, 6.607], [0.834, 3.633, 13.885], [5.07, 1.144, 6.822], [5.334, 5.141, 7.84], [3.61, 10.358, 14.425], [6.226, 9.284, 12.753], [6.035, 1.304, 10.532], [7.63, 5.926, 9.769], [7.746, 10.481, 6.209], [3.649, 1.097, 6.024], [9.071, 6.394, 5.976], [5.155, 5.012, 10.479], [7.136, 3.458, 11.362], [9.815, 1.931, 7.709], [0.899, 1.515, 5.609], [9.13, 6.43, 20.817], [9.45, 4.824, 8.038], [9.256, 0.728, 8.648], [8.181, 7.773, 8.136], [7.981, 8.925, 5.77], [4.798, 3.514, 12.534], [8.123, 1.407, 12.449], [8.751, 1.072, 5.492], [3.564, 7.592, 13.374], [6.622, 8.217, 10.346], [1.034, 2.982, 10.028], [0.34, 5.027, 14.508], [7.113, 9.158, 24.079], [3.5, 7.57, 19.891], [8.863, 6.573, 22.98], [5.361, 1.322, 22.977], [0.822, 3.077, 18.389], [5.361, 6.571, 22.981], [10.155, 9.128, 19.434], [2.355, 0.722, 16.883], [4.488, 10.035, 15.777], [6.924, 10.243, 20.372], [6.788, 5.894, 18.158], [1.86, 10.452, 24.448], [5.451, 1.11, 20.851], [0.116, 5.165, 22.5], [8.73, 0.712, 20.788], [0.112, 9.16, 24.079], [1.861, 6.572, 22.984], [0.108, 10.414, 22.495], [7.982, 4.367, 19.776], [1.005, 0.953, 18.465], [3.61, 10.409, 22.493], [0.112, 3.908, 24.081], [7.113, 2.435, 22.689], [1.859, 2.758, 24.505], [5.257, 6.616, 20.735], [8.554, 8.909, 17.806], [1.028, 2.415, 16.504], [2.006, 6.946, 18.354], [8.863, 8.009, 24.506], [1.946, 1.212, 20.924], [5.361, 10.45, 24.45], [7.12, 6.406, 20.045], [0.113, 7.69, 22.689], [3.662, 5.45, 16.808], [1.25, 7.175, 15.431], [8.86, 10.451, 24.454], [3.649, 0.3, 20.265], [8.863, 1.322, 22.979], [3.612, 9.158, 24.078], [0.256, 7.166, 19.462], [1.862, 8.012, 24.508], [10.368, 2.55, 20.09], [6.935, 8.577, 16.612], [7.114, 10.408, 22.494], [3.611, 7.684, 22.692], [5.034, 9.247, 19.871], [7.53, 8.338, 19.683], [2.198, 0.507, 14.874], [5.362, 9.577, 17.564], [0.111, 2.442, 22.686], [0.179, 0.376, 20.28], [0.284, 4.944, 19.227], [7.113, 7.685, 22.69], [8.859, 5.2, 24.451], [9.566, 1.634, 16.144], [7.883, 1.75, 15.287], [9.198, 2.952, 17.678], [5.362, 2.758, 24.504], [3.608, 5.157, 22.498], [9.738, 4.311, 20.731], [9.477, 7.162, 17.92], [7.109, 5.159, 22.496], [3.611, 2.435, 22.69], [5.36, 5.199, 24.454], [3.61, 3.906, 24.081], [8.863, 2.759, 24.507], [1.859, 1.324, 22.976], [2.436, 9.208, 20.092], [5.362, 8.009, 24.504], [7.112, 3.906, 24.079], [1.862, 5.201, 24.46], [1.866, 6.725, 20.843], [4.176, 2.867, 14.172], [2.35, 6.5, 13.19], [3.675, 2.252, 16.145], [5.908, 3.308, 17.894], [3.914, 0.538, 18.246], [6.157, 6.387, 15.496], [5.237, 3.94, 15.253], [4.482, 1.055, 13.7], [10.355, 7.027, 12.938], [7.881, 10.086, 14.046], [9.465, 10.205, 16.535], [7.035, 0.022, 18.38], [7.592, 4.156, 17.776], [7.872, 4.718, 16.068], [4.35, 7.83, 17.839], [2.208, 9.182, 16.863], [4.174, 3.734, 17.212], [2.842, 3.364, 18.483], [2.741, 7.443, 16.641], [8.022, 3.645, 13.846], [0.099, 1.183, 11.905]]}, "structure_after_r2SCAN": {"cell_angstrom": [10.5, 10.5, 30.0], "elements": "Si O Si Si Si O O O O Si O O Si O O O O O Si O O Si O O Si Si O Si O Si O O O O Si O O Si O Si O O O Si Si O Si Si Si O Si O O O Si O O O O O O O O Si O O O O O Si O O O Hf Hf Hf Hf Hf Hf O Hf O Hf O O O O O Hf Hf O O O O Hf O O O Hf O O O O O Hf O O O O Hf Hf Hf Hf O O O O O O O O Hf O Hf O O O Hf O O O O Hf O O O O Hf O Hf O O Hf O O Ta O O O O Sr O O O Sr O O Ta O O O Ta O Ta Sr Sr", "tags": "1111011000111011111000110010011000100100011110010011110001100100001101111212212111112121222112222111121212112122121122111121122111221122222212221111111111111111111111", "positions_angstrom": [[10.574, 8.171, 11.697], [2.629, 3.546, 13.882], [5.644, 8.721, 11.449], [2.132, 7.085, 9.766], [8.864, 7.868, 6.651], [0.766, 4.162, 12.275], [1.331, 5.669, 10.076], [5.533, 2.681, 6.988], [7.373, 4.471, 6.348], [2.384, 2.802, 9.204], [4.618, 7.504, 11.924], [9.493, 4.297, 10.512], [5.972, 4.556, 11.768], [10.433, 10.126, 8.879], [4.631, 9.809, 10.678], [8.724, 1.391, 10.033], [9.443, 7.721, 10.562], [3.364, 1.701, 10.016], [8.041, 7.511, 9.747], [9.747, 3.645, 5.7], [7.304, 3.575, 8.793], [9.928, 2.061, 6.08], [6.661, 5.544, 12.803], [3.488, 9.344, 13.352], [4.35, 5.27, 9.108], [6.373, 3.944, 7.499], [1.606, 8.004, 11.021], [0.784, 9.171, 7.867], [3.167, 4.187, 8.989], [1.148, 6.639, 14.044], [10.505, 2.602, 14.111], [6.188, 0.344, 5.97], [8.029, 0.079, 7.815], [1.421, 7.861, 8.553], [0.576, 4.422, 10.718], [2.064, 2.247, 7.741], [4.922, 0.519, 8.322], [7.477, 1.898, 11.084], [10.311, 8.581, 6.73], [8.949, 4.845, 6.481], [3.718, 6.763, 9.188], [4.288, 7.459, 14.784], [10.27, 9.6, 12.259], [8.452, 4.623, 9.321], [4.72, 0.729, 9.912], [1.906, 10.106, 7.184], [2.13, 1.106, 6.607], [1.064, 3.8, 13.846], [5.07, 1.144, 6.822], [5.334, 5.141, 7.84], [4.243, 10.494, 14.204], [6.343, 9.16, 12.8], [6.079, 1.384, 10.494], [7.68, 5.937, 9.792], [7.746, 10.481, 6.209], [3.649, 1.097, 6.024], [9.071, 6.394, 5.976], [5.183, 5.024, 10.45], [7.207, 3.513, 11.308], [9.815, 1.931, 7.709], [0.899, 1.515, 5.609], [9.63, 6.762, 20.676], [9.45, 4.824, 8.038], [9.256, 0.728, 8.648], [8.181, 7.773, 8.136], [7.981, 8.925, 5.77], [4.917, 3.561, 12.51], [8.165, 1.499, 12.468], [8.751, 1.072, 5.492], [3.738, 7.724, 13.265], [6.762, 8.299, 10.32], [1.074, 2.982, 10.09], [0.669, 5.168, 14.594], [7.626, 9.506, 23.904], [3.987, 7.916, 19.753], [9.376, 6.922, 22.805], [5.874, 1.67, 22.802], [1.26, 3.411, 18.189], [5.874, 6.919, 22.806], [10.623, 9.462, 19.266], [2.767, 1.014, 16.725], [5.153, 10.133, 15.518], [7.425, 10.595, 20.208], [7.258, 6.284, 18.031], [2.373, 10.801, 24.273], [5.949, 1.45, 20.665], [0.629, 5.513, 22.326], [9.231, 1.053, 20.612], [0.625, 9.508, 23.905], [2.374, 6.92, 22.809], [0.622, 10.762, 22.32], [8.488, 4.731, 19.598], [1.449, 1.264, 18.282], [4.123, 10.758, 22.318], [0.625, 4.256, 23.906], [7.626, 2.783, 22.514], [2.372, 3.107, 24.33], [5.754, 6.963, 20.577], [9.019, 9.158, 17.674], [1.413, 2.658, 16.292], [2.404, 7.383, 18.214], [9.376, 8.357, 24.332], [2.448, 1.573, 20.74], [5.874, 10.798, 24.275], [7.618, 6.732, 19.924], [0.626, 8.039, 22.514], [4.077, 5.821, 16.767], [1.55, 7.396, 15.411], [9.373, 10.799, 24.279], [4.134, 0.639, 20.109], [9.376, 1.671, 22.804], [4.125, 9.506, 23.903], [0.721, 7.504, 19.368], [2.375, 8.36, 24.333], [10.859, 2.876, 19.902], [7.398, 8.841, 16.47], [7.627, 10.756, 22.319], [4.124, 8.032, 22.517], [5.527, 9.582, 19.713], [8.009, 8.669, 19.546], [3.005, 1.026, 14.561], [5.83, 9.836, 17.463], [0.624, 2.79, 22.512], [0.673, 0.705, 20.116], [0.802, 5.271, 19.095], [7.626, 8.033, 22.515], [9.372, 5.548, 24.276], [9.883, 1.936, 16.056], [8.111, 2.131, 15.395], [9.66, 3.4, 17.492], [5.875, 3.106, 24.329], [4.121, 5.506, 22.323], [10.238, 4.628, 20.569], [9.934, 7.423, 17.825], [7.622, 5.507, 22.321], [4.124, 2.783, 22.515], [5.873, 5.548, 24.279], [4.124, 4.255, 23.906], [9.376, 3.107, 24.332], [2.372, 1.672, 22.801], [2.913, 9.549, 19.979], [5.875, 8.358, 24.329], [7.625, 4.254, 23.904], [2.375, 5.55, 24.285], [2.369, 7.047, 20.683], [4.339, 2.798, 14.142], [2.511, 6.656, 13.148], [4.151, 2.433, 16.118], [6.336, 3.718, 17.769], [4.318, 0.741, 18.05], [6.561, 6.753, 15.05], [5.346, 4.166, 15.08], [5.187, 1.16, 13.506], [10.498, 7.124, 12.994], [7.539, 10.486, 14.333], [9.853, 10.514, 16.406], [7.512, 0.322, 18.212], [8.012, 4.577, 17.594], [8.134, 5.064, 15.835], [4.727, 8.178, 17.709], [2.714, 9.527, 16.43], [4.634, 4.083, 17.006], [3.269, 3.631, 18.248], [3.136, 7.705, 16.488], [8.2, 3.812, 13.713], [0.1, 1.258, 11.94]]}, "run_times": ["melt and quench of 2 cells with the learned potential PET-MAD, 64 runs (166 atoms): 3,141 to 6,192 s each on 4 vCPUs (AMD EPYC).", "r²SCAN relaxation, 128 runs (166 atoms): 117 to 1,399 s each on 16 vCPUs (AMD EPYC, Intel Xeon).", "HSE06 single point, 4 runs (166 atoms): 472 to 750 s each on 16 vCPUs (AMD EPYC, Intel Xeon)."]}